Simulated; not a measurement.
{"formula": "Mg4InSn5", "space_group": "P4/mmm", "property": "relaxed structure and formation energy", "method": {"name": "r²SCAN", "program": "dft", "known_error": "On alloys and other crystals with few anions or none in our tests, it missed measured formation enthalpies by 0.05 eV per atom and volumes by 1.5% on average. Its competing phases and elements may have used any of our builds. Put on one zero, their energies agreed within 0.13 meV per atom in nine of ten, but about one magnetic run in fifty ended in another state."}, "notes": ["A learned potential took the relaxation's first steps, and DFT finished it. No distortion of lower symmetry was looked for, except any that an order of spins or orbitals brings, so the crystal may be unstable against one.", "The values with spin–orbit coupling rest on a further run, with no atom moved. All the others leave it out.", "The hull is built from a list of measured and predicted phases of these elements, in the same method. Most of those were relaxed by a learned potential and then loosely by DFT, which in a few left the potential's cell as it was.", "The states at the Fermi level are averaged over about 0.1 eV.", "A label such as Mg1 counts that element's sites, in the structure's order.", "The formation energy is relative to hcp Mg, tetragonal In and grey Sn.", "Our list of phases has no other structure of this formula, so none was compared.", "r²SCAN puts grey tin, the reference for Sn, about 0.1 eV per atom too far below white tin, the metal (against the real difference in Mehl et al., arXiv:2010.07168). So a metal's formation energy can be about 0.1 eV too high for each Sn atom, as our fit to measured intermetallics also finds, with a wide scatter. That changes its energy above the hull only where elemental Sn is a competing phase."], "structure": {"cell": {"a": 3.289, "c": 22.469}, "sites": [["Mg", "2g", 0, 0, 0.2113], ["Mg", "2g", 0, 0, 0.4041], ["In", "1a", 0, 0, 0], ["Sn", "1d", 0.5, 0.5, 0.5], ["Sn", "2h", 0.5, 0.5, 0.1158], ["Sn", "2h", 0.5, 0.5, 0.3077]], "relaxed_in": "r²SCAN", "before_relaxation": {"source": "a calculated one from the Alexandria database", "space_group": "P4/mmm", "cell": {"a": 3.409, "c": 21.392}, "sites": [["Mg", "2g", 0, 0, 0.2078], ["Mg", "2g", 0, 0, 0.4025], ["In", "1a", 0, 0, 0], ["Sn", "1d", 0.5, 0.5, 0.5], ["Sn", "2h", 0.5, 0.5, 0.1116], ["Sn", "2h", 0.5, 0.5, 0.305]]}}, "values": {"formation_energy_eV_per_atom": -0.037, "energy_above_hull_meV_per_atom": 119, "cohesive_energy_eV_per_atom": 2.59, "band_gap_eV": 0.0, "states_at_fermi_level_per_eV_per_atom": 0.44, "unenhanced_sommerfeld_coefficient_mJ_per_K2_per_mol_of_atoms": 1.04, "density_g_per_cm3": 5.5, "volume_Å3_per_atom": 24.31, "magnetic_order": "none", "formation_energy_with_spin_orbit_eV_per_atom": -0.034, "band_gap_with_spin_orbit_eV": 0.0, "states_at_fermi_level_with_spin_orbit_per_eV_per_atom": 0.45, "dimensions_of_bonding": 3, "is_polar": false, "nearest_neighbours_Å": {"Mg–Sn": 3.16, "In–In": 3.29}, "neighbours": {"Mg1": "8 Sn (4 at 3.16 and 4 at 3.18 Å) and 4 Mg at 3.29 Å", "Mg2": "8 Sn (4 at 3.17 and 4 at 3.18 Å) and 4 Mg at 3.29 Å", "In": "4 In at 3.29 Å and 8 Sn at 3.49 Å [cuboctahedron]", "Sn1": "8 Mg at 3.17 Å and 4 Sn at 3.29 Å [cuboctahedron]", "Sn2": "4 Mg at 3.16 Å, 4 Sn at 3.29 Å and 4 In at 3.49 Å [cuboctahedron]", "Sn3": "8 Mg at 3.18 Å and 4 Sn at 3.29 Å [cuboctahedron]"}, "lowest_mixture_of_other_formulas": [{"formula": "Mg2Sn", "space_group": "Fm-3m", "share_of_atoms": 0.6, "formation_energy_eV_per_atom": -0.26, "structure_is_from": "the Materials Project"}, {"formula": "Sn", "share_of_atoms": 0.3}, {"formula": "In", "share_of_atoms": 0.1}], "energy_above_that_mixture_meV_per_atom": 119}, "notes_on_the_results": {"notes": ["No moments survive from a start with parallel spins."]}, "run_times": {"relaxation_and_ground_state": ["The learned potential PET-MAD, first guess at the structure, which DFT may not use (10 atoms): 12 s on 4 vCPUs (AMD EPYC).", "r²SCAN single point, 3 runs (10 atoms): from 8 s (128 k-points, light settings) to 14 s (128 k-points, spin-polarised, light settings) on 4 vCPUs (AMD EPYC), summing to 34 s.", "r²SCAN relaxation, 2 runs (10 atoms): 9 s (484 k-points, 3 steps) and 10 s (162 k-points, 7 steps) on 16 vCPUs (AMD EPYC).", "r²SCAN single point with band energies (10 atoms, 196 k-points, bands at 100 k-points): 6 s on 16 vCPUs (AMD EPYC).", "r²SCAN single point with density of states (10 atoms, 98 k-points, 784-point k-mesh for the density of states): 18 s on 4 vCPUs (AMD EPYC).", "r²SCAN+SOC single point with density of states (10 atoms, 98 k-points, 784-point k-mesh for the density of states): 22 s on 16 vCPUs (AMD EPYC).", "Together these used 17 vCPU-minutes."]}}